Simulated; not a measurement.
{"formula": "BaAgTe2", "space_group": "P4/nmm", "property": "orbital make-up of the electronic states", "method": {"name": "r²SCAN+rVV10, with Löwdin's projections of the states", "program": "our DFT code", "known_error": "In our tests on 61 crystals, our DFT code and VASP agreed within 0.05 eV on a centre and 1 point on a share nine times in ten, but another choice of orbitals often changes a share by 10 to 60% of itself, and typically moves a centre by 0.1 eV, or by 0.3 for an early metal's d and 0.7 for a metal's p."}, "notes": ["Our DFT code projects the states on free atoms' orbitals, made orthogonal by Löwdin's method, and our own script averages over energy, so counts and shares are approximate.", "A shell's centre is the mean energy of the middle 80% of its filled states, over all its element's atoms, and its marks are the means around their 10% and 90% points. Its count includes its share of the bonds, so a formally empty shell has one too.", "Energies are from the Fermi level, and states are counted down to −12 eV, or −17 for Ba 5p, Te 5s and Te 5p. A shell may have gaps between its marks, so its centre is a mean and needn't be a level. Weight in a distant band can pull a mark far out, and the centre too.", "Densities of states are of both spins, and are converged to about 5%, except beside narrow peaks and in dips. Those at the Fermi level are averaged over about 0.1 eV, so beside a steep edge they take in its tail.", "The rest of the states lies in shells that aren't named, such as most elements' outer s, or in no orbital, as between the atoms. Most metals' empty p shells aren't projected on, so their neighbours' counts and shares take in part of that weight.", "The empty d shell of Ba is projected on for the shares, and not for the counts.", "The d shell of Ba is wide enough to take in part of the neighbours' states, so its weight at the Fermi level can be too high.", "These states are calculated without spin–orbit coupling, which would split Ba 5p and Te 5p."], "values": {"filled_shells": {"Ag 4d": {"electrons_per_atom": 9.9, "centre_eV": -5.54, "lower_mark_eV": -6.2, "upper_mark_eV": -4.1}, "Ba 5p": {"electrons_per_atom": 6.0, "centre_eV": -14.43, "lower_mark_eV": -14.6, "upper_mark_eV": -13.7}, "Te 5s": {"electrons_per_atom": 1.9, "centre_eV": -11.83, "lower_mark_eV": -13.0, "upper_mark_eV": -9.0}, "Te 5p": {"electrons_per_atom": 4.9, "centre_eV": -3.39, "lower_mark_eV": -5.8, "upper_mark_eV": -1.7}}, "states_at_the_fermi_level_per_eV_per_atom": 0.12, "mean_states_per_eV_per_atom_in_ranges_from_the_fermi_level": {"−1.5 to 0 eV": 0.12, "−0.3 to 0 eV": 0.12, "0 to 0.3 eV": 0.14, "0 to 1.5 eV": 0.45}, "shares_at_the_fermi_level_percent": {"Te 5p": 78, "Ba 5d": 13, "Te 5s": 3, "the rest": 5}, "states_at_the_fermi_level_per_eV_per_atom_of_its_element": {"Ag 4d": 0.001, "Ba 5d": 0.065, "Te 5s": 0.008, "Te 5p": 0.19}}, "structure": {"origin_choice": 2, "cell": {"a": 4.706, "c": 11.246}, "sites": [["Ag", "2a", 0.75, 0.25, 0], ["Ba", "2c", 0.25, 0.25, 0.2726], ["Te", "2b", 0.75, 0.25, 0.5], ["Te", "2c", 0.25, 0.25, 0.8481]], "relaxed_in": "r²SCAN+rVV10", "starting_structure": "a calculated one from the Alexandria database"}, "ground_state": {"method": "r²SCAN+rVV10", "program": "our DFT code", "energy_above_hull_meV_per_atom": 37, "magnetic_order": "none"}, "notes_on_the_results": {"notes": ["Within 1.5 eV of the Fermi level the density of states, per eV and atom and averaged over about 0.1 eV, is highest (0.98) at +1.15 eV. Within 1.5 eV of the Fermi level it is lowest (0.11) at −0.85 eV."]}, "run_times": {"this_property": ["Our DFT code, r²SCAN+rVV10 single point with density of states, 2 runs (8 atoms, 256 k-points, 1,176-point k-mesh for the density of states): 18 to 20 s each on 16 vCPUs (AMD EPYC).", "Of these, the runs added for the analysis of the shells (methods run: r²SCAN+rVV10) used 5.3 vCPU-minutes.", "Of these, the runs added for the analysis of the Fermi level (methods run: r²SCAN+rVV10) used 4.8 vCPU-minutes.", "A calculation may also rest on runs that weren't added for it."]}}